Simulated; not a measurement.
{"formula": "Zr3PdAl3Si2", "space_group": "P-62m", "property": "electric field gradients and quadrupole couplings", "method": {"name": "r²SCAN", "program": "our DFT code", "known_error": "In our tests on 74 crystals, none a known magnet or with a U, 83 quadrupole couplings lay typically 10% from the measured ones, but small ones can be far off, and in four salts with nearly degenerate d orbitals Fe's Mössbauer splittings were mostly 1.6 to 3 times too large."}, "notes": ["The gradients are for atoms at rest. Vzz is the tensor's principal value of largest size. A coupling is the size of eQVzz/h, for the isotope's tabulated quadrupole moment Q (Stone, IAEA, INDC(NDS)-0833, 2021).", "The gradient at Pd is what is left of large parts that cancel. In our repeats of gradients over 0.3 × 10²¹ V/m² that passed our other checks, our DFT code's and VASP's sizes differed by over a quarter at 3 of 36 sites of Pd and 12 of 55 of Pt.", "The gradients are those of the magnetic state, whose order, uneven filling of the orbitals or slight distortion can give a site a gradient or an asymmetry that the structure's symmetry forbids. Where it makes a site's atoms differ, the largest is given. An NQR line leaves out the hyperfine field of that order, which would split it."], "caution": "Some of these results are doubtful; see the notes after them.", "structure": {"cell": {"a": 6.715, "c": 3.909}, "sites": [["Zr", "3f", 0.4213, 0, 0], ["Pd", "1a", 0, 0, 0], ["Al", "3g", 0.7541, 0, 0.5], ["Si", "2d", "1/3", "2/3", 0.5]], "relaxed_in": "r²SCAN", "starting_structure": "a calculated one from the Alexandria database"}, "values": {"sites": {"Zr": {"Vzz_1e21_V_per_m2": -2.18, "asymmetry": 0.73, "isotope": "91Zr", "quadrupole_coupling_size_MHz": 9.3, "highest_NQR_line_MHz": 2.57}, "Pd": {"Vzz_1e21_V_per_m2": -1.78, "asymmetry": 0.0, "isotope": "105Pd", "quadrupole_coupling_size_MHz": 28.4, "highest_NQR_line_MHz": 8.52}, "Al": {"Vzz_1e21_V_per_m2": -1.37, "asymmetry": 0.28, "Vzz_axis": "along c", "isotope": "27Al", "quadrupole_coupling_size_MHz": 4.87, "highest_NQR_line_MHz": 1.44}, "Si": {"Vzz_1e21_V_per_m2": -2.51, "asymmetry": 0.0}}}, "ground_state": {"method": "r²SCAN", "program": "our DFT code", "energy_above_hull_meV_per_atom": 76, "magnetic_order": "ferromagnetic", "kind_of_order_is_decided_in_this_method": false}, "notes_on_the_results": {"notes": ["By Löwdin's projections, Al's p orbital along the axis of Vzz holds 0.90 electrons, and the two across it 0.74 each on average. These counts move charge from anions to cations, so they compare only between sites with like neighbours, and to about 0.03 electron. In our tests an imbalance of under 0.2 electron followed the gradient poorly.", "At Zr, Pd and Si, a coarser mesh of k-points may change the gradient by up to a quarter, or by 0.04 × 10²¹ V/m² where it is small.", "The remaining notes are on the crystal's structure and ground state.", "The magnetic order is undecided, since the lowest states are too close to rank with confidence. DFT often gives a metal weak moments that the real one lacks, so this one's may not be real."]}, "run_times": {"this_property": ["Our DFT code, r²SCAN single point with electric field gradients, 2 runs (9 atoms, spin-polarised): 29 s (1,600 k-points) and 35 s (3,024 k-points) on 16 vCPUs (AMD EPYC).", "Our DFT code, r²SCAN single point (9 atoms, 832 k-points, spin-polarised): 67 s on 4 vCPUs (AMD EPYC).", "Together these used 22 vCPU-minutes."]}}